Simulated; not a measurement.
{"formula": "SiO2", "space_group": "P6/mcc", "property": "relaxed structure and formation energy", "method": {"name": "r²SCAN", "program": "dft", "known_error": "On oxides and halides in our tests, it missed measured formation enthalpies by 0.07 eV per atom and volumes by 1% on average. Its competing phases and elements may have used any of our builds. Put on one zero, their energies agreed within 0.13 meV per atom in nine of ten, but about one magnetic run in fifty ended in another state."}, "notes": ["A learned potential took the relaxation's first steps, and DFT finished it. No distortion of lower symmetry was looked for, except any that an order of spins or orbitals brings, so the crystal may be unstable against one.", "The hull is built from a list of measured and predicted phases of these elements, in the same method. Most of those were relaxed by a learned potential and then loosely by DFT, which in a few left the potential's cell as it was.", "A label such as O1 counts that element's sites, in the structure's order.", "The formation energy is relative to diamond Si and O₂ molecules.", "The gap in r²SCAN is typically 20 to 30% too narrow, by our tests."], "structure": {"cell": {"a": 13.808, "c": 8.553}, "sites": [["Si", "24m", 0.1229, 0.4558, 0.1874], ["O", "12j", 0.3669, 0, 0.25], ["O", "12k", 0.2096, 0.4192, 0.25], ["O", "12k", 0.4202, 0.8404, 0.25], ["O", "12l", 0.1223, 0.4564, 0]], "relaxed_in": "r²SCAN", "before_relaxation": {"source": "a calculated one from the Materials Project", "space_group": "P6/mcc", "cell": {"a": 13.933, "c": 8.619}, "sites": [["Si", "24m", 0.1223, 0.455, 0.1873], ["O", "12j", 0.3653, 0, 0.25], ["O", "12k", 0.2101, 0.4202, 0.25], ["O", "12k", 0.4215, 0.843, 0.25], ["O", "12l", 0.1226, 0.4545, 0]]}}, "values": {"formation_energy_eV_per_atom": -3.0, "energy_above_hull_meV_per_atom": 21, "cohesive_energy_eV_per_atom": 6.45, "band_gap_eV": 6.32, "gap_is_direct": true, "least_direct_gap_eV": 6.32, "density_g_per_cm3": 1.7, "volume_Å3_per_atom": 19.61, "magnetic_order": "none", "dimensions_of_bonding": 3, "is_polar": false, "nearest_neighbours_Å": {"Si–O": 1.6}, "neighbours": {"Si": "4 O (1 at 1.60, 2 at 1.61 and 1 at 1.62 Å) [SiO₄ tetrahedron]", "O1": "2 Si at 1.61 Å (153° apart)", "O2": "2 Si at 1.61 Å (148° apart)", "O3": "2 Si at 1.62 Å (148° apart)", "O4": "2 Si at 1.60 Å (179° apart)"}, "shortest_distances_of_other_pairs_Å": {"Si–Si": 3.09}, "lowest_mixture_of_other_formulas": [{"formula": "Si6O13", "space_group": "C2/m", "share_of_atoms": 0.745, "formation_energy_eV_per_atom": -2.693, "structure_is_from": "the Materials Project"}, {"formula": "Si5O8", "space_group": "P1", "share_of_atoms": 0.255, "formation_energy_eV_per_atom": -2.453, "structure_is_from": "the Materials Project"}], "energy_above_that_mixture_meV_per_atom": -368}, "measured": ["Measured on SiO2 (phase not stated): band gap 9.1 eV (298 K).", "Measured on SiO2 (quartz, P3121): band gap 9.0 eV (approximate).", "Measured on SiO2 (phase not stated): cohesive energy 1864.9 kJ/mol, or 6.4428 eV per atom (standard enthalpy of atomization).", "Measured on SiO2 (phase not stated): cohesive energy 1857 kJ/mol (atomisation enthalpy).", "Measured on SiO2 (phase not stated): cohesive energy 1864.9 kJ/mol (standard enthalpy of atomization).", "Measured on SiO2 (amorphous, fused quartz): density 2200 kg/m³ (298 K).", "Measured on SiO2 (amorphous): density 2.27 g/cm³ (300 K).", "Measured on SiO2 (amorphous, fused quartz glass): density 2.2 g/cm³ (293 K).", "Measured on SiO2 (P3121): formation enthalpy -3.147 eV/atom (298 K, Kubaschewski thermochemical tables).", "Measured on SiO2 (phase not stated): formation enthalpy -217.5 kcal/mol (298 K, rotating bomb calorimetry).", "Measured on SiO2 (low-temperature quartz, P3121): formation enthalpy -911.5 kJ/mol (298 K).", "Measured on SiO2 (P42/mnm): optical gap 8.75 eV (single crystal, 290 K, optical absorption threshold).", "Measured on SiO2 (P3121): volume 12.58 Å³/atom (diffraction).", "Measured on SiO2 (P3221): volume 12.55 Å³/atom (diffraction).", "Measured on SiO2 (P3121): volume 12.62 Å³/atom (diffraction)."], "notes_on_the_results": {"notes": ["Through its 4 O, Si shares corners with 4 Si (Si–O–Si 148 to 179°).", "The crystal lies 21 meV per atom above another structure of this formula, a measured one (COD 9005017) in space group P3_221. That structure has a formation energy of −3.021 eV per atom and 12.6 Å³ per atom, and is listed with 9 atoms in its primitive cell. On its own mesh of k-points, that structure's gap is 6.6 eV in r²SCAN.", "No moments survive from a start with parallel spins.", "The band gap is direct, at Γ."]}, "run_times": {"relaxation_and_ground_state": ["The learned potential PET-MAD, first guess at the structure, which DFT may not use (72 atoms): 30 s on 4 vCPUs (AMD EPYC).", "r²SCAN single point, 2 runs (72 atoms): 15 s (12 k-points, spin-polarised) and 20 s (45 k-points) on 16 vCPUs (AMD EPYC).", "r²SCAN relaxation (72 atoms, 12 k-points, 4 steps): 15 s on 16 vCPUs (AMD EPYC).", "r²SCAN single point with band energies, 2 runs (72 atoms, 12 k-points): 14 s (bands at 3 k-points) and 30 s (bands at 27 k-points) on 16 vCPUs (AMD EPYC).", "Together these used 27 vCPU-minutes."]}}